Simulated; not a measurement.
{"formula": "Ba4Bi3F17", "space_group": "P1", "property": "spin–orbit splittings at the band edges", "method": {"name": "r²SCAN with spin–orbit coupling", "program": "dft", "known_error": "In our tests on 11 semiconductors with no atom heavier than tellurium, r²SCAN's split-off energies were typically 5% under the measured ones (in Carrier and Wei, arXiv:cond-mat/0403409), while its gaps are usually too narrow, and its spin splittings have had only one test against measurement (Sakano et al., arXiv:1205.3005)."}, "notes": ["The bands, and so the gap, were made self-consistent with spin–orbit coupling, with no atom moved.", "Coordinates of k are in the reciprocal axes of the conventional cell.", "The remaining notes are on the crystal's structure and ground state.", "Without spin–orbit coupling, the gap in r²SCAN of a compound of Pb, Bi or Po can be far wider than the real one, as it is in PbTe and Bi₂Te₃.", "With spin–orbit coupling a gap in r²SCAN is usually too narrow, so it needn't be nearer the real one than the gap without."], "caution": "The crystal's structure or ground state is in some doubt; see the notes after the results.", "structure": {"cell": {"a": 9.43, "b": 9.477, "c": 9.53, "alpha": 72.69, "beta": 72.76, "gamma": 72.93}, "sites": [["Ba", "1a", 0, 0, 0], ["Ba", "1a", 0.0394, 0.6259, 0.791], ["Ba", "1a", 0.1968, 0.9508, 0.3683], ["Ba", "1a", 0.2467, 0.5773, 0.1722], ["Ba", "1a", 0.3677, 0.2018, 0.9396], ["Ba", "1a", 0.4191, 0.8372, 0.7455], ["Ba", "1a", 0.5709, 0.1577, 0.3276], ["Ba", "1a", 0.6165, 0.7824, 0.1115], ["Bi", "1a", 0.1219, 0.2722, 0.5979], ["Bi", "1a", 0.4618, 0.5055, 0.5209], ["Bi", "1a", 0.6911, 0.425, 0.8978], ["Bi", "1a", 0.7808, 0.0663, 0.671], ["Bi", "1a", 0.8422, 0.7349, 0.4421], ["Bi", "1a", 0.9254, 0.3511, 0.2187], ["F", "1a", 0.0396, 0.0467, 0.6725], ["F", "1a", 0.0479, 0.8139, 0.2694], ["F", "1a", 0.0506, 0.5437, 0.5105], ["F", "1a", 0.0977, 0.1521, 0.1317], ["F", "1a", 0.1226, 0.2832, 0.3431], ["F", "1a", 0.1315, 0.4352, 0.0371], ["F", "1a", 0.171, 0.7472, 0.9208], ["F", "1a", 0.2314, 0.1038, 0.7955], ["F", "1a", 0.2624, 0.4039, 0.7012], ["F", "1a", 0.288, 0.7154, 0.6022], ["F", "1a", 0.3127, 0.8894, 0.0546], ["F", "1a", 0.3294, 0.0623, 0.5109], ["F", "1a", 0.3506, 0.3845, 0.413], ["F", "1a", 0.3827, 0.6791, 0.3189], ["F", "1a", 0.4477, 0.0321, 0.1936], ["F", "1a", 0.4831, 0.346, 0.0776], ["F", "1a", 0.5055, 0.4837, 0.7663], ["F", "1a", 0.5211, 0.6265, 0.9786], ["F", "1a", 0.5655, 0.2349, 0.6089], ["F", "1a", 0.573, 0.9713, 0.8394], ["F", "1a", 0.6019, 0.6942, 0.4552], ["F", "1a", 0.6511, 0.4371, 0.3142], ["F", "1a", 0.6645, 0.9348, 0.5453], ["F", "1a", 0.7065, 0.174, 0.8752], ["F", "1a", 0.7568, 0.6334, 0.7144], ["F", "1a", 0.7626, 0.9102, 0.233], ["F", "1a", 0.7983, 0.244, 0.1051], ["F", "1a", 0.8152, 0.535, 0.0157], ["F", "1a", 0.8529, 0.8692, 0.8865], ["F", "1a", 0.8638, 0.3084, 0.5902], ["F", "1a", 0.8667, 0.1338, 0.3947], ["F", "1a", 0.914, 0.5937, 0.2555], ["F", "1a", 0.9549, 0.8435, 0.5646], ["F", "1a", 0.9722, 0.3331, 0.8182]], "relaxed_in": "r²SCAN", "starting_structure": "a calculated one from the Materials Project"}, "values": {"r²SCAN_gap_without_the_coupling_eV": 5.55, "r²SCAN_gap_with_the_coupling_eV": 4.57, "valence_top_at": "near k = (0.5, 0.08, 0.08)", "conduction_bottom_at": "near k = (0.48, 0.05, 0.44)", "valence_spin_splitting_meV": 0, "valence_spin_splitting_coefficient_α_eV_Å": "under 0.05", "conduction_spin_splitting_meV": 6, "conduction_spin_splitting_coefficient_α_eV_Å": 0.06}, "ground_state": {"method": "r²SCAN", "program": "dft", "energy_above_hull_meV_per_atom": 0, "magnetic_order": "none"}, "notes_on_the_results": {"notes": ["Without the coupling, neither edge is a threefold level that lies clear of the other bands, so no split-off energy is given.", "Spins at the valence edge: the band's two branches lie within 1 meV of each other. Near the zone-boundary point k = (0.5, 0, 0) they have no splitting that is linear in k, or one with a coefficient under 0.05 eV Å. The fit gives about 0.019, which is too small to be resolved here.", "Spins at the conduction edge: the band's two branches lie 6.0 meV apart. The edge lies 0.060 Å⁻¹ from the zone-boundary point k = (0.5, 0, 0.5), where time reversal makes them meet, and 1.3 meV lower than the band there. Near that point they part by 2αk, with a linear coefficient α of 0.06 eV Å roughly along [1 −1 3], under 0.05 roughly along [2 −3 −1], and next to nothing at right angles to both. The spins point towards the point or away from it, in a radial pattern, one way where k lies roughly along [1 3 −1] and the other way where it lies across that. Their component along any one axis makes up at most 84% of their squared length, with each direction of k weighted by its splitting squared. But the spin–orbit field that splits the branches keeps less to one axis than the spins do, since they follow it more fully along some axes than along others. The field's share, which is the largest α² over the sum of α² along α's three principal axes, is 71%, and counts as the overall share. Rashba's pattern makes up 9% of the spins' squared length, with the same weights.", "The remaining notes are on the crystal's structure and ground state.", "The ground state's band edges weren't searched for again with spin–orbit coupling, so its gap with that may be too wide."]}, "run_times": {"this_property": ["r²SCAN+SOC single point with band energies (48 atoms, 12 k-points, with a search for the band edges over many further k-points): 7.1 min on 16 vCPUs (AMD EPYC)."]}}